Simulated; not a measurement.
{"formula": "CoPd2Pt5", "space_group": "I4/mmm", "property": "phonon-limited electrical resistivity", "method": {"name": "Harmonic phonons and their coupling to each spin's electrons by linear response in PBEsol, without spin–orbit coupling, and then the Boltzmann equation with the spins held in the ground state's order, whose result our own script scales to the converged plasma energies", "program": "dft", "known_error": "It leaves out magnons and disorder of the spins, and in our tests it gave 0.24 to 0.79 times the measured resistivities of seven magnets that are ordered at 300 K, and Fe's current a polarisation of 21%, against 77% measured in a film (arXiv:2412.20531)."}, "notes": ["Its metals are perfectly ordered here, and a real alloy of them may not be. The resistivity is the ordered model's. Scattering by disorder is left out, and can far outweigh the phonons', so the disordered alloy's may be many times higher.", "The mesh of phonons stands for a supercell 11 Å wide.", "The resistivity that is given without an axis is the inverse of the conductivity's mean over directions, any mean free path is a mean too, and each plasma energy a root mean square.", "Magnons and disorder of the spins are left out. They add to the resistivity and mix the two spins' currents, the more so the nearer the ordering temperature is, which isn't calculated here. Spin–orbit coupling, which mixes the spins, is left out too, and may matter with Pt.", "A magnet's phonons are interpolated plainly, with no correction from the mesh for the Fermi surface, which can put λ a fifth or more off.", "These numbers are for spins that are held in order, which can itself make directions differ. If the real crystal orders only below 300 K, or not at all, then at 300 K its current isn't polarised, and any disordered moments may scatter more than the phonons do.", "It's in PBEsol since we don't run r²SCAN's linear response on magnets.", "The remaining notes are on the crystal's structure and ground state.", "A non-collinear magnetic order, of which none was calculated, may be lower.", "r²SCAN can give a metal moments that are too large, or that the real one lacks, and can choose the wrong order."], "caution": "Some of these results are doubtful; see the notes after them.", "structure": {"cell": {"a": 3.887, "c": 15.661}, "sites": [["Co", "2a", 0, 0, 0], ["Pd", "4e", 0, 0, 0.2529], ["Pt", "2b", 0, 0, 0.5], ["Pt", "8g", 0, 0.5, 0.1211]], "relaxed_in": "r²SCAN", "starting_structure": "a guess, made by putting other elements into another crystal's structure, and relaxing or resizing it with learned potentials"}, "values": {"resistivity_300K_microohm_cm": 35, "resistivity_by_axis_300K_microohm_cm": {"a": 31, "b": 32, "c": 47}, "current_weighted_mean_free_path_300K_nm": 3.5, "size_of_the_currents_spin_polarisation_percent": 0, "carriers_by_spin": {"each": {"plasma_energy_eV": 2.4, "states_at_fermi_level_per_eV_per_atom": 0.81, "electron_phonon_coupling_lambda": 0.34, "transport_electron_phonon_coupling": 0.36}}}, "ground_state": {"method": "r²SCAN", "program": "dft", "energy_above_hull_meV_per_atom": 0, "magnetic_order": "antiferromagnetic"}, "notes_on_the_results": {"notes": ["The values aren't for the structure given, but for the one to which it relaxes again in PBEsol, where its volume is 2.5% smaller. The moments within its atoms' spheres are 10% below the ground state's.", "The two spins conduct alike along every direction, so the current isn't polarised.", "Any mean free path isn't scaled to the converged plasma energies, and its convergence wasn't checked. With an eighth of the points on the mesh for the Fermi surface, the resistivity differs by up to 3%. For any spin that carries much of the current, the full mesh's density of states is within 3% of the converged one. The phonons' own mesh wasn't refined. At q = (0, 0, 1), q = (0, 0.25, −0.25), q = (0.5, 0, 0.5) and q = (0.5, 0.25, 0.25) in the reciprocal axes of the cell that is given, where a distortion would double the magnetic cell, the phonons are merely interpolated, so an instability there could be missed."]}, "run_times": {"this_property": ["PBEsol single point (16 atoms, 36 k-points, spin-polarised): 21 s on 4 vCPUs (Intel Xeon).", "PBEsol single point (16 atoms, 450 k-points, spin-polarised): 66 s on 16 vCPUs (Intel Xeon).", "PBEsol relaxation (16 atoms, 160 k-points, spin-polarised, 6 steps): 47 s on 16 vCPUs (Intel Xeon).", "PBEsol DFPT electron–phonon coupling with its ground state and Boltzmann resistivity (16 atoms, 162 k-points, 6-point q-mesh, 3,072-point fine k- and q-mesh, spin-polarised): 13 h on 60 vCPUs (Intel Xeon).", "Together these used 786 vCPU-hours."]}}